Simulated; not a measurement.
{"formula": "C22H24N4O8", "space_group": "P-1", "property": "Bader charges", "method": {"name": "r²SCAN+rVV10, with Bader's analysis of the density", "program": "our DFT code", "known_error": "In our tests on over 100 crystals, our DFT code's and VASP's mean charges of an element differed by 0.01 e in the median, and by about 0.3 e at most, in perchlorates, where our DFT code's match a calculation with all the electrons."}, "notes": ["Sites are numbered by element in the order of the structure's list, and are given only where an element's atoms differ by 0.05 e or more.", "A Bader charge is not an oxidation state: in a salt it's usually smaller, and in an alloy it also counts how the atoms share the space.", "Our own script averages the atoms' charges, and gives any maximum of the density on a bond between two like atoms of a non-metal or metalloid to those atoms."], "caution": "The crystal's structure or ground state is in some doubt; see the notes after the results.", "values": {"mean_charges_e": {"C": 0.5, "H": 0.15, "O": -1.24, "N": -1.21}, "charges_of_unlike_sites_e": {"C1": 1.47, "C2": 0.3, "C3": 1.78, "C4": 0.0, "C5": -0.02, "C6": 1.46, "C7": 0.29, "C8": 0.01, "C9": 0.0, "C10": -0.02, "C11": 0.26, "H1": 0.1, "H2": 0.08, "H3": 0.05, "H4": 0.06, "H5": 0.11, "H6": 0.5, "H7": 0.06, "H8": 0.09, "H9": 0.12, "H10": 0.07, "H11": 0.07, "H12": 0.52, "O1": -1.29, "O2": -1.2, "O3": -1.21, "O4": -1.28, "N1": -1.28, "N2": -1.14}, "mean_basin_volumes_Å3": {"C": 8.3, "H": 5.6, "O": 17.4, "N": 10.5}}, "structure": {"cell": {"a": 4.689, "b": 8.711, "c": 12.774, "alpha": 92.92, "beta": 91.44, "gamma": 102.37}, "sites": [["C", "2i", 0.0302, 0.002, 0.1699], ["C", "2i", 0.0798, 0.7627, 0.742], ["C", "2i", 0.103, 0.276, 0.3615], ["C", "2i", 0.1824, 0.7722, 0.0843], ["C", "2i", 0.2124, 0.9336, 0.0959], ["C", "2i", 0.2792, 0.268, 0.1236], ["C", "2i", 0.3313, 0.8365, 0.4036], ["C", "2i", 0.3496, 0.7066, 0.0124], ["C", "2i", 0.4149, 0.0331, 0.0361], ["C", "2i", 0.4517, 0.1978, 0.0472], ["C", "2i", 0.4209, 0.3789, 0.642], ["H", "2i", 0.0259, 0.6969, 0.1307], ["H", "2i", 0.1289, 0.6552, 0.7702], ["H", "2i", 0.2224, 0.8149, 0.3265], ["H", "2i", 0.1866, 0.8736, 0.4603], ["H", "2i", 0.2832, 0.8444, 0.7266], ["H", "2i", 0.228, 0.6087, 0.4535], ["H", "2i", 0.2386, 0.288, 0.6638], ["H", "2i", 0.3416, 0.4755, 0.6094], ["H", "2i", 0.3248, 0.5803, 0.0037], ["H", "2i", 0.4377, 0.579, 0.289], ["H", "2i", 0.5289, 0.9275, 0.3991], ["H", "2i", 0.466, 0.2789, 0.4912], ["O", "2i", 0.0391, 0.3802, 0.4218], ["O", "2i", 0.1528, 0.0794, 0.7785], ["O", "2i", 0.3119, 0.4104, 0.1395], ["O", "2i", 0.2954, 0.1985, 0.3781], ["N", "2i", 0.0727, 0.1656, 0.1775], ["N", "2i", 0.412, 0.6909, 0.4371]], "relaxed_in": "r²SCAN+rVV10", "starting_structure": "a measured one from the Crystallography Open Database"}, "ground_state": {"method": "r²SCAN+rVV10", "program": "our DFT code", "energy_above_hull_meV_per_atom": 158, "magnetic_order": "none"}, "notes_on_the_results": {"notes": ["The remaining notes are on the crystal's structure and ground state.", "In our tests on crystals of molecules, so narrow a gap in r²SCAN+rVV10 was typically 25 to 40% narrower than HSE06's, which may itself be too narrow."]}, "run_times": {"this_property": ["Our DFT code, r²SCAN+rVV10 single point with Bader charges (58 atoms, 96 k-points): 30 s on 16 vCPUs (AMD EPYC)."]}}